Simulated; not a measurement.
{"material": "amorphous Sm₀.₉Sc₀.₁O₁.₅ on 4H-SiC", "family": "amorphous insulators on GaN and silicon carbide", "design": {"channel": "4H-SiC", "host": "Sm", "guest": "Sc", "share": 0.1, "nitrogen": 0}, "what": "one periodic stack of partly crystallised Sm₀.₉Sc₀.₁O₁.₅ and 4H-SiC(0001), with two interfaces", "formula": "Sc4Sm32C120H24O66Si120", "method": "Quenched from the melt with the learned potential PET-MAD, and partly relaxed in r²SCAN (our DFT code) with the channel's inner planes held. The barriers use this stack's line-up, HSE06 edges for the channel, and dielectric-dependent PBE0 edges for the vibrating glass. The channel is two mirrored halves, whose backs are capped with hydrogen and face each other across a gap.", "check_against_measurements": {"summary": "Barriers for holes were compared with 18 photoemission values from three groups, mostly of simple oxides on GaN. A change of insulator within one group's values was 0.63 eV off, against 1.03 eV for predicting no change, but among the metal oxides alone it was hardly better than predicting no change. Barriers for electrons failed the same check (1.6 eV off, no better than no change), and oxynitrides, the interface's own dipole and the other properties are unchecked.", "properties": {"barrier for holes": {"bar": "missed, with an error in a change of 0.63 eV, where 0.5 was allowed and predicting no change gives 1.03", "least_change_taken_as_resolved": "0.65 eV"}}, "failed": {"barrier for electrons": "an error in a change of 1.63 eV, against a bar of 0.50 and 1.60 for predicting no change"}}, "known_limit": "Against 12 measured cases on GaN and SiC, ten of this method's conduction edges were within about 0.8 eV, as often high as low. MgO's was about 3 eV too low, and that of an oxide of Al and Ti 1.5 eV too high. So a change in the barrier for electrons between insulators was no better than predicting none. Where our DFT code holds a lanthanide's 4f shell in the core, it uses pslibrary's PAW files with an added f projector. That projector was set by agreement with VASP, so a repeat in VASP isn't wholly independent.", "caveats": ["The learned potential treated Sm as Y. DFT has Sm with its 4f shell in the core, so the edges leave out any 4f levels.", "By our own rule, a cell is partly crystallised if its cations' strongest Bragg peak is over half a perfect crystal's. Glassy ones have 0.15 to 0.4 of it, and some lie between.", "The hybrid's gaps of these glasses can miss those of real films by about 2 eV either way. Silica's is 9.9 eV against a measured 8.9 (Afanas'ev and Stesmans, 2000), and MgO's barriers on GaN are 2.3 eV for holes and 0.1 for electrons, against a measured 1.2 and 2.8 (Supardan and colleagues, 2019)."], "caution": "Some of these results are doubtful; see the notes after them.", "quench_ps": 13.8, "partly_crystallised": true, "strongest_bragg_peak_of_the_cations": 0.613, "barriers_ev": {"electrons": 0.152, "holes": 1.827}, "r2scan_gap_at_one_k_point_ev": 1.72, "largest_force_left_ev_angstrom": 0.308, "structure_from_learned_potential": {"lattice_angstrom": [[9.228, 5.328, 0.0], [-9.228, 5.328, 0.0], [0.0, 0.0, 45.119]], "sites_fractional": [["Si", 0.0014, 0.4958, 0.6102], ["Si", 0.1623, 0.8308, 0.6082], ["Si", 0.9905, 0.995, 0.6077], ["Si", 0.1688, 0.3334, 0.6083], ["Si", 0.3324, 0.6663, 0.6081], ["Si", 0.3242, 0.1604, 0.6072], ["Si", 0.502, 0.4981, 0.6086], ["Si", 0.6606, 0.8351, 0.6083], ["Si", 0.4931, 0.0038, 0.6075], ["Si", 0.6663, 0.3319, 0.5993], ["Si", 0.831, 0.6661, 0.6089], ["Si", 0.8317, 0.1646, 0.6088], ["C", 0.1636, 0.6638, 0.5945], ["C", 0.3267, 0.9974, 0.5929], ["C", 0.161, 0.1639, 0.5937], ["C", 0.3356, 0.4998, 0.5941], ["C", 0.4956, 0.8358, 0.594], ["C", 0.4966, 0.3292, 0.5937], ["C", 0.6645, 0.667, 0.5944], ["C", 0.8276, 0.9987, 0.5934], ["C", 0.6661, 0.165, 0.5931], ["C", 0.8347, 0.4997, 0.5947], ["C", 0.9966, 0.8308, 0.5937], ["C", 0.9992, 0.3311, 0.5946], ["Si", 0.1662, 0.666, 0.5523], ["Si", 0.3314, 0.9987, 0.5515], ["Si", 0.165, 0.1658, 0.5518], ["Si", 0.3339, 0.5004, 0.5521], ["Si", 0.4989, 0.8335, 0.552], ["Si", 0.4987, 0.3327, 0.5509], ["Si", 0.6663, 0.6675, 0.5523], ["Si", 0.8325, 0.9998, 0.5518], ["Si", 0.6669, 0.1656, 0.5508], ["Si", 0.8349, 0.5009, 0.5514], ["Si", 0.9994, 0.8331, 0.552], ["Si", 0.0003, 0.333, 0.5523], ["C", 0.1667, 0.5, 0.5377], ["C", 0.3333, 0.8333, 0.5377], ["C", 0.1667, 1.0, 0.5377], ["C", 0.3333, 0.3333, 0.5377], ["C", 0.5, 0.6667, 0.5377], ["C", 0.5, 0.1667, 0.5377], ["C", 0.6667, 0.5, 0.5377], ["C", 0.8333, 0.8333, 0.5377], ["C", 0.6667, 1.0, 0.5377], ["C", 0.8333, 0.3333, 0.5377], ["C", 0.0, 0.6667, 0.5377], ["C", 0.0, 0.1667, 0.5377], ["Si", 0.1667, 0.5, 0.4958], ["Si", 0.3333, 0.8333, 0.4958], ["Si", 0.1667, 1.0, 0.4958], ["Si", 0.3333, 0.3333, 0.4958], ["Si", 0.5, 0.6667, 0.4958], ["Si", 0.5, 0.1667, 0.4958], ["Si", 0.6667, 0.5, 0.4958], ["Si", 0.8333, 0.8333, 0.4958], ["Si", 0.6667, 1.0, 0.4958], ["Si", 0.8333, 0.3333, 0.4958], ["Si", 0.0, 0.6667, 0.4958], ["Si", 0.0, 0.1667, 0.4958], ["C", 0.1667, 0.6667, 0.4818], ["C", 0.3333, 0.0, 0.4818], ["C", 0.1667, 0.1667, 0.4818], ["C", 0.3333, 0.5, 0.4818], ["C", 0.5, 0.8333, 0.4818], ["C", 0.5, 0.3333, 0.4818], ["C", 0.6667, 0.6667, 0.4818], ["C", 0.8333, 0.0, 0.4818], ["C", 0.6667, 0.1667, 0.4818], ["C", 0.8333, 0.5, 0.4818], ["C", 0.0, 0.8333, 0.4818], ["C", 0.0, 0.3333, 0.4818], ["Si", 0.1667, 0.6667, 0.44], ["Si", 0.3333, 0.0, 0.44], ["Si", 0.1667, 0.1667, 0.44], ["Si", 0.3333, 0.5, 0.44], ["Si", 0.5, 0.8333, 0.44], ["Si", 0.5, 0.3333, 0.44], ["Si", 0.6667, 0.6667, 0.44], ["Si", 0.8333, 0.0, 0.44], ["Si", 0.6667, 0.1667, 0.44], ["Si", 0.8333, 0.5, 0.44], ["Si", 0.0, 0.8333, 0.44], ["Si", 0.0, 0.3333, 0.44], ["C", 1.0, 0.5, 0.4261], ["C", 0.1667, 0.8333, 0.4261], ["C", 0.0, 0.0, 0.4261], ["C", 0.1667, 0.3333, 0.4261], ["C", 0.3333, 0.6667, 0.4261], ["C", 0.3333, 0.1667, 0.4261], ["C", 0.5, 0.5, 0.4261], ["C", 0.6667, 0.8333, 0.4261], ["C", 0.5, 1.0, 0.4261], ["C", 0.6667, 0.3333, 0.4261], ["C", 0.8333, 0.6667, 0.4261], ["C", 0.8333, 0.1667, 0.4261], ["Si", 1.0, 0.5, 0.3842], ["Si", 0.1667, 0.8333, 0.3842], ["Si", 0.0, 0.0, 0.3842], ["Si", 0.1667, 0.3333, 0.3842], ["Si", 0.3333, 0.6667, 0.3842], ["Si", 0.3333, 0.1667, 0.3842], ["Si", 0.5, 0.5, 0.3842], ["Si", 0.6667, 0.8333, 0.3842], ["Si", 0.5, 1.0, 0.3842], ["Si", 0.6667, 0.3333, 0.3842], ["Si", 0.8333, 0.6667, 0.3842], ["Si", 0.8333, 0.1667, 0.3842], ["C", 0.1667, 0.6667, 0.3702], ["C", 0.3333, 0.0, 0.3702], ["C", 0.1667, 0.1667, 0.3702], ["C", 0.3333, 0.5, 0.3702], ["C", 0.5, 0.8333, 0.3702], ["C", 0.5, 0.3333, 0.3702], ["C", 0.6667, 0.6667, 0.3702], ["C", 0.8333, 0.0, 0.3702], ["C", 0.6667, 0.1667, 0.3702], ["C", 0.8333, 0.5, 0.3702], ["C", 0.0, 0.8333, 0.3702], ["C", 0.0, 0.3333, 0.3702], ["H", 0.1667, 0.6667, 0.3465], ["H", 0.3333, 0.0, 0.3465], ["H", 0.1667, 0.1667, 0.3465], ["H", 0.3333, 0.5, 0.3465], ["H", 0.5, 0.8333, 0.3465], ["H", 0.5, 0.3333, 0.3465], ["H", 0.6667, 0.6667, 0.3465], ["H", 0.8333, 0.0, 0.3465], ["H", 0.6667, 0.1667, 0.3465], ["H", 0.8333, 0.5, 0.3465], ["H", 0.0, 0.8333, 0.3465], ["H", 0.0, 0.3333, 0.3465], ["Si", 0.0029, 0.4986, 0.0001], ["Si", 0.1693, 0.8335, 0.008], ["Si", 0.0049, 0.008, 0.998], ["Si", 0.1739, 0.34, 0.9985], ["Si", 0.3401, 0.6737, 0.9999], ["Si", 0.3338, 0.1684, 0.9991], ["Si", 0.5045, 0.5048, 0.9977], ["Si", 0.6745, 0.8361, 0.9991], ["Si", 0.5056, 0.0013, 0.9983], ["Si", 0.6705, 0.3339, 0.9986], ["Si", 0.8357, 0.6618, 0.9987], ["Si", 0.8375, 0.1664, 0.9993], ["C", 0.1692, 0.6668, 0.0146], ["C", 0.3374, 0.0018, 0.0133], ["C", 0.1701, 0.1706, 0.0134], ["C", 0.3388, 0.5047, 0.0132], ["C", 0.5072, 0.8376, 0.0136], ["C", 0.5025, 0.3351, 0.0124], ["C", 0.6715, 0.6677, 0.0129], ["C", 0.8384, 0.0015, 0.0138], ["C", 0.6699, 0.1678, 0.0131], ["C", 0.836, 0.4989, 0.0139], ["C", 0.0015, 0.8357, 0.0124], ["C", 0.0042, 0.3334, 0.0136], ["Si", 0.1669, 0.6658, 0.0567], ["Si", 0.335, 0.0011, 0.0563], ["Si", 0.167, 0.168, 0.0553], ["Si", 0.3347, 0.5006, 0.0552], ["Si", 0.5021, 0.8343, 0.0554], ["Si", 0.5004, 0.3343, 0.0549], ["Si", 0.6668, 0.6663, 0.0551], ["Si", 0.8342, 0.0006, 0.0555], ["Si", 0.6676, 0.1669, 0.0552], ["Si", 0.8329, 0.4991, 0.0556], ["Si", 0.9991, 0.8338, 0.056], ["Si", 0.0004, 0.3327, 0.0554], ["C", 0.1667, 0.5, 0.0696], ["C", 0.3333, 0.8333, 0.0696], ["C", 0.1667, 1.0, 0.0696], ["C", 0.3333, 0.3333, 0.0696], ["C", 0.5, 0.6667, 0.0696], ["C", 0.5, 0.1667, 0.0696], ["C", 0.6667, 0.5, 0.0696], ["C", 0.8333, 0.8333, 0.0696], ["C", 0.6667, 1.0, 0.0696], ["C", 0.8333, 0.3333, 0.0696], ["C", 0.0, 0.6667, 0.0696], ["C", 0.0, 0.1667, 0.0696], ["Si", 0.1667, 0.5, 0.1116], ["Si", 0.3333, 0.8333, 0.1116], ["Si", 0.1667, 1.0, 0.1116], ["Si", 0.3333, 0.3333, 0.1116], ["Si", 0.5, 0.6667, 0.1116], ["Si", 0.5, 0.1667, 0.1116], ["Si", 0.6667, 0.5, 0.1116], ["Si", 0.8333, 0.8333, 0.1116], ["Si", 0.6667, 1.0, 0.1116], ["Si", 0.8333, 0.3333, 0.1116], ["Si", 0.0, 0.6667, 0.1116], ["Si", 0.0, 0.1667, 0.1116], ["C", 0.1667, 0.6667, 0.1256], ["C", 0.3333, 0.0, 0.1256], ["C", 0.1667, 0.1667, 0.1256], ["C", 0.3333, 0.5, 0.1256], ["C", 0.5, 0.8333, 0.1256], ["C", 0.5, 0.3333, 0.1256], ["C", 0.6667, 0.6667, 0.1256], ["C", 0.8333, 0.0, 0.1256], ["C", 0.6667, 0.1667, 0.1256], ["C", 0.8333, 0.5, 0.1256], ["C", 0.0, 0.8333, 0.1256], ["C", 0.0, 0.3333, 0.1256], ["Si", 0.1667, 0.6667, 0.1674], ["Si", 0.3333, 0.0, 0.1674], ["Si", 0.1667, 0.1667, 0.1674], ["Si", 0.3333, 0.5, 0.1674], ["Si", 0.5, 0.8333, 0.1674], ["Si", 0.5, 0.3333, 0.1674], ["Si", 0.6667, 0.6667, 0.1674], ["Si", 0.8333, 0.0, 0.1674], ["Si", 0.6667, 0.1667, 0.1674], ["Si", 0.8333, 0.5, 0.1674], ["Si", 0.0, 0.8333, 0.1674], ["Si", 0.0, 0.3333, 0.1674], ["C", 1.0, 0.5, 0.1812], ["C", 0.1667, 0.8333, 0.1812], ["C", 0.0, 0.0, 0.1812], ["C", 0.1667, 0.3333, 0.1812], ["C", 0.3333, 0.6667, 0.1812], ["C", 0.3333, 0.1667, 0.1812], ["C", 0.5, 0.5, 0.1812], ["C", 0.6667, 0.8333, 0.1812], ["C", 0.5, 1.0, 0.1812], ["C", 0.6667, 0.3333, 0.1812], ["C", 0.8333, 0.6667, 0.1812], ["C", 0.8333, 0.1667, 0.1812], ["Si", 1.0, 0.5, 0.2232], ["Si", 0.1667, 0.8333, 0.2232], ["Si", 0.0, 0.0, 0.2232], ["Si", 0.1667, 0.3333, 0.2232], ["Si", 0.3333, 0.6667, 0.2232], ["Si", 0.3333, 0.1667, 0.2232], ["Si", 0.5, 0.5, 0.2232], ["Si", 0.6667, 0.8333, 0.2232], ["Si", 0.5, 1.0, 0.2232], ["Si", 0.6667, 0.3333, 0.2232], ["Si", 0.8333, 0.6667, 0.2232], ["Si", 0.8333, 0.1667, 0.2232], ["C", 0.1667, 0.6667, 0.2372], ["C", 0.3333, 0.0, 0.2372], ["C", 0.1667, 0.1667, 0.2372], ["C", 0.3333, 0.5, 0.2372], ["C", 0.5, 0.8333, 0.2372], ["C", 0.5, 0.3333, 0.2372], ["C", 0.6667, 0.6667, 0.2372], ["C", 0.8333, 0.0, 0.2372], ["C", 0.6667, 0.1667, 0.2372], ["C", 0.8333, 0.5, 0.2372], ["C", 0.0, 0.8333, 0.2372], ["C", 0.0, 0.3333, 0.2372], ["H", 0.1667, 0.6667, 0.2609], ["H", 0.3333, 0.0, 0.2609], ["H", 0.1667, 0.1667, 0.2609], ["H", 0.3333, 0.5, 0.2609], ["H", 0.5, 0.8333, 0.2609], ["H", 0.5, 0.3333, 0.2609], ["H", 0.6667, 0.6667, 0.2609], ["H", 0.8333, 0.0, 0.2609], ["H", 0.6667, 0.1667, 0.2609], ["H", 0.8333, 0.5, 0.2609], ["H", 0.0, 0.8333, 0.2609], ["H", 0.0, 0.3333, 0.2609], ["O", 0.92, 0.4446, 0.7563], ["Sm", 0.7017, 0.4971, 0.857], ["Sm", 0.3412, 0.5608, 0.9299], ["O", 0.6735, 0.3379, 0.9621], ["O", 0.4953, 0.2937, 0.8516], ["O", 0.6524, 0.843, 0.6445], ["Sm", 0.151, 0.8847, 0.8025], ["O", 0.777, 0.8063, 0.7551], ["O", 0.9774, 0.9694, 0.8175], ["Sm", 0.0169, 0.2368, 0.9288], ["O", 0.4079, 0.3717, 0.7041], ["O", 0.1629, 0.8323, 0.6447], ["O", 0.6732, 0.2958, 0.794], ["O", 0.0603, 0.2748, 0.8553], ["Sm", 0.5817, 0.7992, 0.8628], ["O", 0.0141, 0.019, 0.962], ["O", 0.7486, 0.7256, 0.8556], ["Sm", 0.5744, 0.8175, 0.7388], ["Sm", 0.1229, 0.5005, 0.8583], ["O", 0.1699, 0.481, 0.6998], ["Sm", 0.1365, 0.9952, 0.6738], ["O", 0.0493, 0.174, 0.7575], ["Sm", 0.8146, 0.1798, 0.8633], ["O", 0.3651, 0.1243, 0.9034], ["O", 0.8273, 0.6585, 0.6444], ["O", 0.7945, 0.9855, 0.8846], ["O", 0.4704, 0.3063, 0.7578], ["O", 0.1538, 0.9692, 0.7565], ["Sc", 0.8905, 0.4098, 0.8016], ["Sm", 0.9291, 0.6862, 0.7428], ["O", 0.5676, 0.0233, 0.7538], ["O", 0.9535, 0.8444, 0.7049], ["O", 0.9727, 0.9834, 0.6435], ["O", 0.1072, 0.1272, 0.9], ["O", 0.1202, 0.4633, 0.9061], ["O", 0.5428, 0.7593, 0.9104], ["O", 0.5895, 0.5259, 0.8091], ["O", 0.3362, 0.6877, 0.9649], ["O", 0.5075, 0.4792, 0.6445], ["O", 0.4039, 0.5819, 0.756], ["Sm", 0.5929, 0.0376, 0.8018], ["Sm", 0.3978, 0.055, 0.8604], ["O", 0.3274, 0.1576, 0.9632], ["Sm", 0.7743, 0.763, 0.8032], ["O", 0.5752, 0.6622, 0.7038], ["Sm", 0.2819, 0.2885, 0.8688], ["Sm", 0.3795, 0.5281, 0.6764], ["O", 0.5841, 0.8101, 0.8078], ["O", 0.8051, 0.2368, 0.9097], ["Sm", 0.3255, 0.9192, 0.737], ["Sm", 0.2506, 0.1963, 0.7367], ["O", 0.0091, 0.4982, 0.9646], ["Sm", 0.0113, 0.2771, 0.6762], ["Sc", 0.9297, 0.9938, 0.7314], ["O", 0.6892, 0.8426, 0.9627], ["Sm", 0.6162, 0.0059, 0.6767], ["O", 0.8409, 0.6533, 0.9629], ["Sm", 0.1576, 0.9979, 0.9294], ["Sm", 0.6534, 0.9899, 0.933], ["O", 0.9325, 0.6832, 0.7931], ["Sm", 0.1631, 0.555, 0.7513], ["Sm", 0.1718, 0.6703, 0.6753], ["Sc", 0.5418, 0.5063, 0.7357], ["O", 0.3337, 0.6639, 0.6443], ["O", 0.3274, 0.0824, 0.7038], ["O", 0.5073, 0.0047, 0.9624], ["O", 0.8833, 0.4439, 0.8487], ["O", 0.1682, 0.9167, 0.8528], ["O", 0.7628, 0.972, 0.7072], ["O", 0.1238, 0.7078, 0.7204], ["Sm", 0.4911, 0.3207, 0.9317], ["O", 0.0085, 0.4911, 0.6463], ["O", 0.6494, 0.2134, 0.6966], ["Sm", 0.685, 0.2943, 0.7431], ["O", 0.1178, 0.4611, 0.8021], ["O", 0.5071, 0.5109, 0.9609], ["O", 0.7229, 0.5081, 0.7266], ["O", 0.0825, 0.1423, 0.6998], ["Sm", 0.9652, 0.9283, 0.8681], ["Sm", 0.8588, 0.4487, 0.9308], ["O", 0.8385, 0.156, 0.9631], ["O", 0.5763, 0.0091, 0.8541], ["O", 0.4972, 0.0383, 0.6424], ["O", 0.2562, 0.7673, 0.7752], ["O", 0.357, 0.5989, 0.8522], ["O", 0.8234, 0.1624, 0.645], ["O", 0.424, 0.8307, 0.7039], ["O", 0.8333, 0.1882, 0.8124], ["O", 0.3972, 0.421, 0.9037], ["Sc", 0.4797, 0.2952, 0.8037], ["O", 0.1805, 0.3409, 0.6445], ["Sm", 0.4935, 0.2607, 0.6755], ["Sm", 0.3938, 0.5588, 0.8058], ["Sm", 0.7406, 0.7119, 0.9284], ["O", 0.2923, 0.3111, 0.8142], ["O", 0.7032, 0.495, 0.9062], ["O", 0.3169, 0.1581, 0.6431], ["Sm", 0.7687, 0.7738, 0.6749], ["Sm", 0.0506, 0.2043, 0.8049], ["O", 0.3966, 0.0643, 0.8096], ["O", 0.9592, 0.817, 0.9092], ["O", 0.1832, 0.3512, 0.9621]]}, "structure_after_r2scan": {"lattice_angstrom": [[9.228, 5.328, 0.0], [-9.228, 5.328, 0.0], [0.0, 0.0, 45.119]], "sites_fractional": [["Si", 0.9961, 0.4901, 0.6086], ["Si", 0.1629, 0.8307, 0.6069], ["Si", 0.9903, 0.9938, 0.6074], ["Si", 0.1661, 0.3308, 0.6086], ["Si", 0.3301, 0.6659, 0.6079], ["Si", 0.3264, 0.1617, 0.6068], ["Si", 0.5035, 0.4995, 0.6087], ["Si", 0.6606, 0.8329, 0.6075], ["Si", 0.4933, 0.0044, 0.6071], ["Si", 0.6662, 0.3309, 0.5982], ["Si", 0.8337, 0.6633, 0.6076], ["Si", 0.8294, 0.1609, 0.6074], ["C", 0.1614, 0.6616, 0.594], ["C", 0.3275, 0.9978, 0.5924], ["C", 0.1613, 0.1631, 0.5937], ["C", 0.3346, 0.4989, 0.5947], ["C", 0.4951, 0.8349, 0.594], ["C", 0.4973, 0.3304, 0.5935], ["C", 0.6662, 0.6662, 0.5941], ["C", 0.8274, 0.9961, 0.5928], ["C", 0.6653, 0.1642, 0.5923], ["C", 0.8336, 0.4973, 0.593], ["C", 0.9971, 0.8307, 0.5931], ["C", 0.998, 0.3279, 0.5938], ["Si", 0.1658, 0.6654, 0.5521], ["Si", 0.3315, 0.9988, 0.5513], ["Si", 0.1649, 0.1654, 0.552], ["Si", 0.3338, 0.5003, 0.5524], ["Si", 0.4987, 0.8335, 0.552], ["Si", 0.4989, 0.3329, 0.5507], ["Si", 0.6666, 0.6674, 0.5521], ["Si", 0.8327, 0.9993, 0.5516], ["Si", 0.6668, 0.1656, 0.5504], ["Si", 0.8346, 0.5003, 0.5507], ["Si", 0.9994, 0.8333, 0.5517], ["Si", 0.0003, 0.3323, 0.5521], ["C", 0.1667, 0.5, 0.5377], ["C", 0.3333, 0.8333, 0.5377], ["C", 0.1667, 1.0, 0.5377], ["C", 0.3333, 0.3333, 0.5377], ["C", 0.5, 0.6667, 0.5377], ["C", 0.5, 0.1667, 0.5377], ["C", 0.6667, 0.5, 0.5377], ["C", 0.8333, 0.8333, 0.5377], ["C", 0.6667, 1.0, 0.5377], ["C", 0.8333, 0.3333, 0.5377], ["C", 0.0, 0.6667, 0.5377], ["C", 0.0, 0.1667, 0.5377], ["Si", 0.1667, 0.5, 0.4958], ["Si", 0.3333, 0.8333, 0.4958], ["Si", 0.1667, 1.0, 0.4958], ["Si", 0.3333, 0.3333, 0.4958], ["Si", 0.5, 0.6667, 0.4958], ["Si", 0.5, 0.1667, 0.4958], ["Si", 0.6667, 0.5, 0.4958], ["Si", 0.8333, 0.8333, 0.4958], ["Si", 0.6667, 1.0, 0.4958], ["Si", 0.8333, 0.3333, 0.4958], ["Si", 0.0, 0.6667, 0.4958], ["Si", 0.0, 0.1667, 0.4958], ["C", 0.1667, 0.6667, 0.4818], ["C", 0.3333, 0.0, 0.4818], ["C", 0.1667, 0.1667, 0.4818], ["C", 0.3333, 0.5, 0.4818], ["C", 0.5, 0.8333, 0.4818], ["C", 0.5, 0.3333, 0.4818], ["C", 0.6667, 0.6667, 0.4818], ["C", 0.8333, 0.0, 0.4818], ["C", 0.6667, 0.1667, 0.4818], ["C", 0.8333, 0.5, 0.4818], ["C", 0.0, 0.8333, 0.4818], ["C", 0.0, 0.3333, 0.4818], ["Si", 0.1667, 0.6667, 0.44], ["Si", 0.3333, 0.0, 0.44], ["Si", 0.1667, 0.1667, 0.44], ["Si", 0.3333, 0.5, 0.44], ["Si", 0.5, 0.8333, 0.44], ["Si", 0.5, 0.3333, 0.44], ["Si", 0.6667, 0.6667, 0.44], ["Si", 0.8333, 0.0, 0.44], ["Si", 0.6667, 0.1667, 0.44], ["Si", 0.8333, 0.5, 0.44], ["Si", 0.0, 0.8333, 0.44], ["Si", 0.0, 0.3333, 0.44], ["C", 1.0, 0.5, 0.4261], ["C", 0.1667, 0.8333, 0.4261], ["C", 0.0, 0.0, 0.4261], ["C", 0.1667, 0.3333, 0.4261], ["C", 0.3333, 0.6667, 0.4261], ["C", 0.3333, 0.1667, 0.4261], ["C", 0.5, 0.5, 0.4261], ["C", 0.6667, 0.8333, 0.4261], ["C", 0.5, 1.0, 0.4261], ["C", 0.6667, 0.3333, 0.4261], ["C", 0.8333, 0.6667, 0.4261], ["C", 0.8333, 0.1667, 0.4261], ["Si", 1.0, 0.5, 0.3842], ["Si", 0.1667, 0.8333, 0.3842], ["Si", 0.0, 0.0, 0.3842], ["Si", 0.1667, 0.3333, 0.3842], ["Si", 0.3333, 0.6667, 0.3842], ["Si", 0.3333, 0.1667, 0.3842], ["Si", 0.5, 0.5, 0.3842], ["Si", 0.6667, 0.8333, 0.3842], ["Si", 0.5, 1.0, 0.3842], ["Si", 0.6667, 0.3333, 0.3842], ["Si", 0.8333, 0.6667, 0.3842], ["Si", 0.8333, 0.1667, 0.3842], ["C", 0.1667, 0.6667, 0.3702], ["C", 0.3333, 0.0, 0.3702], ["C", 0.1667, 0.1667, 0.3702], ["C", 0.3333, 0.5, 0.3702], ["C", 0.5, 0.8333, 0.3702], ["C", 0.5, 0.3333, 0.3702], ["C", 0.6667, 0.6667, 0.3702], ["C", 0.8333, 0.0, 0.3702], ["C", 0.6667, 0.1667, 0.3702], ["C", 0.8333, 0.5, 0.3702], ["C", 0.0, 0.8333, 0.3702], ["C", 0.0, 0.3333, 0.3702], ["H", 0.1667, 0.6667, 0.3465], ["H", 0.3333, 0.0, 0.3465], ["H", 0.1667, 0.1667, 0.3465], ["H", 0.3333, 0.5, 0.3465], ["H", 0.5, 0.8333, 0.3465], ["H", 0.5, 0.3333, 0.3465], ["H", 0.6667, 0.6667, 0.3465], ["H", 0.8333, 0.0, 0.3465], ["H", 0.6667, 0.1667, 0.3465], ["H", 0.8333, 0.5, 0.3465], ["H", 0.0, 0.8333, 0.3465], ["H", 0.0, 0.3333, 0.3465], ["Si", 0.004, 0.5035, 0.0007], ["Si", 0.1683, 0.8341, 0.0095], ["Si", 0.0033, 0.0064, 0.9987], ["Si", 0.1695, 0.3376, 0.9992], ["Si", 0.339, 0.6768, 0.0002], ["Si", 0.332, 0.1703, 0.0003], ["Si", 0.503, 0.5046, 0.9982], ["Si", 0.6712, 0.8381, 0.9991], ["Si", 0.5011, 0.0028, 0.0009], ["Si", 0.6701, 0.3352, 1.0], ["Si", 0.8344, 0.6634, 0.9999], ["Si", 0.8346, 0.1688, 0.9987], ["C", 0.1697, 0.669, 0.0156], ["C", 0.334, 0.0036, 0.0149], ["C", 0.1674, 0.1702, 0.0141], ["C", 0.3362, 0.505, 0.0129], ["C", 0.5054, 0.8385, 0.0145], ["C", 0.5016, 0.3361, 0.0131], ["C", 0.6695, 0.6694, 0.0131], ["C", 0.8371, 0.0035, 0.0134], ["C", 0.6691, 0.1689, 0.014], ["C", 0.8358, 0.5006, 0.0146], ["C", 0.0007, 0.8362, 0.0132], ["C", 0.0016, 0.3347, 0.0135], ["Si", 0.1671, 0.666, 0.0572], ["Si", 0.334, 0.0011, 0.057], ["Si", 0.1663, 0.1679, 0.0555], ["Si", 0.3343, 0.5008, 0.055], ["Si", 0.5019, 0.8341, 0.0557], ["Si", 0.5002, 0.3345, 0.0552], ["Si", 0.6662, 0.6664, 0.0551], ["Si", 0.8341, 0.0012, 0.0552], ["Si", 0.6679, 0.167, 0.0555], ["Si", 0.8329, 0.4992, 0.0558], ["Si", 0.9992, 0.8339, 0.0564], ["Si", 0.9996, 0.3327, 0.0552], ["C", 0.1667, 0.5, 0.0696], ["C", 0.3333, 0.8333, 0.0696], ["C", 0.1667, 1.0, 0.0696], ["C", 0.3333, 0.3333, 0.0696], ["C", 0.5, 0.6667, 0.0696], ["C", 0.5, 0.1667, 0.0696], ["C", 0.6667, 0.5, 0.0696], ["C", 0.8333, 0.8333, 0.0696], ["C", 0.6667, 1.0, 0.0696], ["C", 0.8333, 0.3333, 0.0696], ["C", 0.0, 0.6667, 0.0696], ["C", 0.0, 0.1667, 0.0696], ["Si", 0.1667, 0.5, 0.1116], ["Si", 0.3333, 0.8333, 0.1116], ["Si", 0.1667, 1.0, 0.1116], ["Si", 0.3333, 0.3333, 0.1116], ["Si", 0.5, 0.6667, 0.1116], ["Si", 0.5, 0.1667, 0.1116], ["Si", 0.6667, 0.5, 0.1116], ["Si", 0.8333, 0.8333, 0.1116], ["Si", 0.6667, 1.0, 0.1116], ["Si", 0.8333, 0.3333, 0.1116], ["Si", 0.0, 0.6667, 0.1116], ["Si", 0.0, 0.1667, 0.1116], ["C", 0.1667, 0.6667, 0.1256], ["C", 0.3333, 0.0, 0.1256], ["C", 0.1667, 0.1667, 0.1256], ["C", 0.3333, 0.5, 0.1256], ["C", 0.5, 0.8333, 0.1256], ["C", 0.5, 0.3333, 0.1256], ["C", 0.6667, 0.6667, 0.1256], ["C", 0.8333, 0.0, 0.1256], ["C", 0.6667, 0.1667, 0.1256], ["C", 0.8333, 0.5, 0.1256], ["C", 0.0, 0.8333, 0.1256], ["C", 0.0, 0.3333, 0.1256], ["Si", 0.1667, 0.6667, 0.1674], ["Si", 0.3333, 0.0, 0.1674], ["Si", 0.1667, 0.1667, 0.1674], ["Si", 0.3333, 0.5, 0.1674], ["Si", 0.5, 0.8333, 0.1674], ["Si", 0.5, 0.3333, 0.1674], ["Si", 0.6667, 0.6667, 0.1674], ["Si", 0.8333, 0.0, 0.1674], ["Si", 0.6667, 0.1667, 0.1674], ["Si", 0.8333, 0.5, 0.1674], ["Si", 0.0, 0.8333, 0.1674], ["Si", 0.0, 0.3333, 0.1674], ["C", 1.0, 0.5, 0.1812], ["C", 0.1667, 0.8333, 0.1812], ["C", 0.0, 0.0, 0.1812], ["C", 0.1667, 0.3333, 0.1812], ["C", 0.3333, 0.6667, 0.1812], ["C", 0.3333, 0.1667, 0.1812], ["C", 0.5, 0.5, 0.1812], ["C", 0.6667, 0.8333, 0.1812], ["C", 0.5, 1.0, 0.1812], ["C", 0.6667, 0.3333, 0.1812], ["C", 0.8333, 0.6667, 0.1812], ["C", 0.8333, 0.1667, 0.1812], ["Si", 1.0, 0.5, 0.2232], ["Si", 0.1667, 0.8333, 0.2232], ["Si", 0.0, 0.0, 0.2232], ["Si", 0.1667, 0.3333, 0.2232], ["Si", 0.3333, 0.6667, 0.2232], ["Si", 0.3333, 0.1667, 0.2232], ["Si", 0.5, 0.5, 0.2232], ["Si", 0.6667, 0.8333, 0.2232], ["Si", 0.5, 1.0, 0.2232], ["Si", 0.6667, 0.3333, 0.2232], ["Si", 0.8333, 0.6667, 0.2232], ["Si", 0.8333, 0.1667, 0.2232], ["C", 0.1667, 0.6667, 0.2372], ["C", 0.3333, 0.0, 0.2372], ["C", 0.1667, 0.1667, 0.2372], ["C", 0.3333, 0.5, 0.2372], ["C", 0.5, 0.8333, 0.2372], ["C", 0.5, 0.3333, 0.2372], ["C", 0.6667, 0.6667, 0.2372], ["C", 0.8333, 0.0, 0.2372], ["C", 0.6667, 0.1667, 0.2372], ["C", 0.8333, 0.5, 0.2372], ["C", 0.0, 0.8333, 0.2372], ["C", 0.0, 0.3333, 0.2372], ["H", 0.1667, 0.6667, 0.2609], ["H", 0.3333, 0.0, 0.2609], ["H", 0.1667, 0.1667, 0.2609], ["H", 0.3333, 0.5, 0.2609], ["H", 0.5, 0.8333, 0.2609], ["H", 0.5, 0.3333, 0.2609], ["H", 0.6667, 0.6667, 0.2609], ["H", 0.8333, 0.0, 0.2609], ["H", 0.6667, 0.1667, 0.2609], ["H", 0.8333, 0.5, 0.2609], ["H", 0.0, 0.8333, 0.2609], ["H", 0.0, 0.3333, 0.2609], ["O", 0.911, 0.4329, 0.7559], ["Sm", 0.697, 0.4828, 0.8593], ["Sm", 0.3215, 0.5404, 0.9328], ["O", 0.6767, 0.3394, 0.9639], ["O", 0.4821, 0.2737, 0.8538], ["O", 0.6493, 0.8333, 0.6436], ["Sm", 0.1509, 0.8621, 0.8035], ["O", 0.7793, 0.7834, 0.755], ["O", 0.9869, 0.9509, 0.8186], ["Sm", 0.0084, 0.1808, 0.9294], ["O", 0.404, 0.3623, 0.7036], ["O", 0.1652, 0.8339, 0.6431], ["O", 0.6714, 0.2881, 0.7961], ["O", 0.0563, 0.2669, 0.8564], ["Sm", 0.5665, 0.7716, 0.8644], ["O", 0.0122, 0.0093, 0.9622], ["O", 0.7499, 0.7229, 0.8585], ["Sm", 0.5724, 0.8029, 0.7414], ["Sm", 0.1122, 0.5032, 0.8594], ["O", 0.15, 0.4639, 0.6997], ["Sm", 0.1502, 0.0017, 0.6731], ["O", 0.033, 0.1626, 0.7568], ["Sm", 0.809, 0.1716, 0.8652], ["O", 0.3905, 0.0682, 0.9112], ["O", 0.8399, 0.6473, 0.6428], ["O", 0.822, 0.9961, 0.8943], ["O", 0.482, 0.3063, 0.7587], ["O", 0.1397, 0.9525, 0.7561], ["Sc", 0.8876, 0.4199, 0.8015], ["Sm", 0.9166, 0.664, 0.7422], ["O", 0.5657, 0.0161, 0.7521], ["O", 0.9596, 0.8325, 0.7038], ["O", 0.972, 0.9818, 0.6433], ["O", 0.1511, 0.1128, 0.8998], ["O", 0.0863, 0.4315, 0.9072], ["O", 0.5183, 0.7536, 0.9108], ["O", 0.581, 0.5126, 0.8139], ["O", 0.3372, 0.6975, 0.9652], ["O", 0.5166, 0.4893, 0.6447], ["O", 0.3943, 0.5506, 0.7534], ["Sm", 0.5842, 0.0224, 0.8021], ["Sm", 0.3915, 0.0327, 0.8637], ["O", 0.3211, 0.1589, 0.9645], ["Sm", 0.7721, 0.7469, 0.8048], ["O", 0.5758, 0.6546, 0.7042], ["Sm", 0.2887, 0.3089, 0.8664], ["Sm", 0.3697, 0.5265, 0.6769], ["O", 0.5788, 0.7925, 0.8032], ["O", 0.7323, 0.2159, 0.9076], ["Sm", 0.322, 0.907, 0.7365], ["Sm", 0.2515, 0.1948, 0.7394], ["O", 0.0244, 0.5192, 0.9657], ["Sm", 0.9869, 0.2515, 0.6773], ["Sc", 0.9328, 0.9779, 0.731], ["O", 0.679, 0.8463, 0.963], ["Sm", 0.6032, 0.9815, 0.6762], ["O", 0.8439, 0.6602, 0.9644], ["Sm", 0.1738, 0.9594, 0.9347], ["Sm", 0.6172, 0.989, 0.932], ["O", 0.9201, 0.6397, 0.7959], ["Sm", 0.1564, 0.5335, 0.7494], ["Sm", 0.1414, 0.6534, 0.6734], ["Sc", 0.5421, 0.4939, 0.7332], ["O", 0.3253, 0.6664, 0.6441], ["O", 0.3489, 0.0877, 0.7046], ["O", 0.4863, 0.0078, 0.9657], ["O", 0.8742, 0.4264, 0.8494], ["O", 0.1647, 0.8599, 0.8543], ["O", 0.7675, 0.9619, 0.7076], ["O", 0.1188, 0.6927, 0.7216], ["Sm", 0.4954, 0.3012, 0.9314], ["O", 0.9881, 0.4733, 0.6445], ["O", 0.6746, 0.2071, 0.6944], ["Sm", 0.6794, 0.2728, 0.7423], ["O", 0.106, 0.451, 0.8035], ["O", 0.5043, 0.5069, 0.9616], ["O", 0.7157, 0.4874, 0.7196], ["O", 0.0841, 0.1327, 0.7013], ["Sm", 0.9794, 0.9194, 0.8708], ["Sm", 0.8653, 0.435, 0.9308], ["O", 0.8328, 0.1651, 0.9621], ["O", 0.5702, 0.983, 0.8548], ["O", 0.4976, 0.0427, 0.6419], ["O", 0.2714, 0.7532, 0.7765], ["O", 0.3482, 0.5679, 0.8536], ["O", 0.8121, 0.1482, 0.643], ["O", 0.412, 0.8, 0.7046], ["O", 0.8194, 0.1623, 0.8136], ["O", 0.4114, 0.4246, 0.9041], ["Sc", 0.4784, 0.2842, 0.8048], ["O", 0.1705, 0.3338, 0.6448], ["Sm", 0.5189, 0.2723, 0.6744], ["Sm", 0.3818, 0.5476, 0.8039], ["Sm", 0.7344, 0.7097, 0.9297], ["O", 0.2886, 0.2982, 0.8108], ["O", 0.7074, 0.4942, 0.9081], ["O", 0.3277, 0.1688, 0.6427], ["Sm", 0.7677, 0.7564, 0.6735], ["Sm", 0.0375, 0.1869, 0.8053], ["O", 0.3869, 0.0555, 0.8099], ["O", 0.9673, 0.7995, 0.9111], ["O", 0.1721, 0.337, 0.9628]]}, "definitions": "The barrier for holes is the channel's valence edge less the insulator's, and that for electrons is the insulator's conduction edge less the channel's. By our own rule, the glass's valence edge passes over one filled level for every 20 anions, which in oxides usually puts it 0.2 to 0.7 eV under the highest, and with nitrogen can put it further. Its conduction edge passes over up to as many empty levels that are spread over fewer than ten atoms.", "notes_on_the_results": {"caveats": ["Half or more of this design's stacks partly crystallised, so its mean barriers aren't those of a wholly amorphous insulator."]}, "run_times": ["r²SCAN and HSE06 on the channel's crystal in our DFT code (8 atoms): 8 s on 16 vCPUs (Intel Xeon).", "melt, quench and vibrations of the glass with PET-MAD, 6 runs (95 atoms): 915 to 1,081 s each on 4 vCPUs (AMD EPYC, Intel Xeon).", "r²SCAN relaxation of the glass in our DFT code, 6 runs (95 atoms): 139 to 504 s each on 16 vCPUs (Intel Xeon).", "levels of the glass in our DFT code, once with HSE06 and twice with dielectric-dependent PBE0, 6 runs (95 atoms): 301 to 598 s each on 16 vCPUs (AMD EPYC, Intel Xeon).", "melt and quench of the insulator on the channel with PET-MAD, 10 runs (270 atoms): 989 to 1,342 s each on 16 vCPUs (AMD EPYC).", "r²SCAN relaxation of the stack in our DFT code, 10 runs (366 atoms): 216 to 418 s each on 16 vCPUs (AMD EPYC, Intel Xeon)."]}